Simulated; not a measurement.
{"formula": "Rb2GaBS4", "space_group": "Fddd", "property": "refractive index and optical absorption", "method": {"name": "r²SCAN+rVV10 by independent particles, moved to HSE06's gap, without excitons, local fields, phonons or spin–orbit coupling", "program": "dft", "known_error": "In our tests on 54 crystals with direct gaps over 1.2 eV, it missed the refractive index measured below the gap by 3% on average, while Abbe numbers were about a quarter too high, and absorption near the edge was often only half the measured."}, "notes": ["Local fields, which are strong in a molecule or a molecular ion, would lower the index most along its bonds, and can halve the birefringence.", "The onsets share the error of HSE06's gap. In our tests on 150 semiconductors to which it gave 1 to 4 eV, HSE06 missed the measured gap by 0.3 eV on average, and was up to about 1 eV too narrow in ionic ones.", "The remaining notes are on the crystal's structure and ground state.", "The gap in r²SCAN+rVV10 is typically 20 to 30% too narrow, by our tests."], "values": {"refractive_index_at_long_wavelengths": 1.96, "electronic_permittivity": 3.86, "refractive_index_at_589_nm": 2.02, "refractive_index_at_589_nm_by_polarisation": {"along a": 2.13, "along b": 1.95, "along c": 1.96}, "birefringence_at_long_wavelengths": 0.161, "birefringence_at_589_nm": 0.179, "abbe_number": 26, "onset_of_direct_absorption_at_1_per_μm_eV": 4.45, "onset_above_band_gap_eV": 0.52, "onset_of_direct_absorption_at_10_per_μm_eV": 5.32, "direct_absorption_at_589_nm_per_μm": 0, "efficiency_of_an_ideal_solar_cell_0.5_μm_thick_by_direct_absorption_percent": 0.0}, "structure": {"origin_choice": 2, "cell": {"a": 5.617, "b": 12.898, "c": 22.729}, "sites": [["Rb", "16g", 0.125, 0.125, 0.445], ["Ga", "8a", 0.125, 0.125, 0.125], ["B", "8b", 0.125, 0.125, 0.625], ["S", "32h", 0.0856, 0.2898, 0.9243]], "relaxed_in": "r²SCAN+rVV10", "starting_structure": "a calculated one from the Alexandria database"}, "ground_state": {"method": "r²SCAN+rVV10", "program": "dft", "energy_above_hull_meV_per_atom": 63, "magnetic_order": "none"}, "notes_on_the_results": {"notes": ["Every transition is moved up by 0.72 eV, which makes the least direct gap 4.08 eV, as in HSE06. The band gap in HSE06 is 3.94 eV, and without phonons nothing is absorbed between the two.", "The transition across r²SCAN+rVV10's least direct gap, at Γ, is forbidden or nearly so: its Kane energy 2|p|²/m is under 0.01 eV. The first transition at that point whose mean Kane energy is 1 eV or more lies 0.49 eV higher.", "Direct absorption that is under 1 per μm, but can still matter in a thick piece, begins at the least direct gap of 4.08 eV.", "Some polarisation reaches 1 per μm at 4.40 eV, and at 4.80 eV all of them do, a spread of 0.40 eV. By axis, it is first reached at 4.80 eV along a, 4.40 eV along b and 4.47 eV along c.", "Up to 11 eV, the mean ε₂, smoothed by 0.1 eV, has peaks of 6.2 at 6.4 eV, 6.8 at 7.4 eV, 7.5 at 8.2 eV and 5.6 at 9.1 eV."]}, "run_times": {"this_property": ["HSE06 single point with band energies (16 atoms, 15 k-points, bands at 7 k-points): 22 s on 16 vCPUs (Intel Xeon).", "r²SCAN+rVV10 single point with independent-particle optics (16 atoms, 48 k-points, 24-point k-mesh for the optics, 133 bands, k·p interpolation between the k-points): 67 s on 4 vCPUs (Intel Xeon).", "r²SCAN+rVV10 single point with independent-particle optics (16 atoms, 48 k-points, 1 k-point for the optics, 33 empty bands): 46 s on 4 vCPUs (Intel Xeon).", "Together these used 13 vCPU-minutes."]}}